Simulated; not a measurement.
{"formula": "InGaAs2", "space_group": "P-4m2", "property": "band gap under pressure", "method": {"name": "r²SCAN+rVV10, from cells of slightly less and more volume with the shape and atoms relaxed, at 0 K", "program": "dft", "known_error": "In our tests of r²SCAN on nine mostly stiff crystals without moments, the gap's dE/d ln V was on average 1.0 eV from the measured one and its dE/dP 7 meV per GPa, though a soft crystal's error per GPa can be many times that."}, "caution": "The crystal's structure or ground state is in some doubt; see the notes after the results.", "values": {"gap_slope_with_pressure_meV_per_GPa": 91.7, "gap_slope_with_log_volume_eV": -6.1, "least_direct_gap_slope_with_log_volume_eV": -6.1, "hydrostatic_bulk_modulus_GPa": 66.5}, "measured": ["Measured on Ga0.5In0.5As (alloy, F-43m): pressure slope of the gap 109.5 meV/GPa."], "structure": {"cell": {"a": 4.136, "c": 5.898}, "sites": [["In", "1a", 0, 0, 0], ["Ga", "1c", 0.5, 0.5, 0.5], ["As", "2g", 0, 0.5, 0.2702]], "relaxed_in": "r²SCAN+rVV10", "starting_structure": "a calculated one from the Materials Project"}, "ground_state": {"method": "r²SCAN+rVV10", "program": "dft", "energy_above_hull_meV_per_atom": 23, "band_gap_eV": 0.35, "magnetic_order": "none"}, "notes_on_the_results": {"notes": ["With 1% less and more volume (steps of 0.01 in ln V), and the shape and atoms relaxed, the pressure changes by +0.68 and −0.65 GPa, which is a bulk modulus of 66.5 GPa. Each 1% of volume changes a by 0.35% and c by 0.31%.", "The r²SCAN+rVV10 gap changes by +61 meV when squeezed and by −61 meV when stretched, so dE/d ln V is −6.10 eV and dE/dP is 91.7 meV per GPa.", "The gap stays direct, so the least direct gap has nearly the same slope.", "The remaining notes are on the crystal's structure and ground state.", "Another structure of this formula, one from Alexandria in space group I-42d, lies 15 meV per atom below the crystal.", "In r²SCAN+rVV10, a gap as narrow as this crystal's is often half the real one, or less."]}, "run_times": {"this_property": ["r²SCAN+rVV10 relaxation in a fixed cell, 5 runs (4 atoms, 392 k-points): from 8 s (1 step) to 14 s (3 steps) on 4 vCPUs (AMD EPYC), summing to 54 s.", "r²SCAN+rVV10 single point with band energies, 3 runs (4 atoms, 216 k-points, bands at 64 k-points): 10 to 11 s each on 4 vCPUs (AMD EPYC), summing to 31 s.", "Together these used 5.7 vCPU-minutes."]}}